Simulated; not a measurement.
{"formula": "MgAl2TeSe3", "space_group": "P1", "property": "lattice thermal conductivity", "of": {"temperature_K": 600}, "method": {"name": "the phonons' Boltzmann equation with three-phonon, four-phonon and isotope scattering, and wave-like tunnelling between branches, on forces from r²SCAN+rVV10", "program": "The DFT code, phono3py 4.13 and FourPhonon 1.3, with our own scripts for the force constants", "known_error": "In our test of r²SCAN near 300 K on 44 crystals that are bonded in three dimensions, it lay typically 13% above single crystals' measured values and 50% above polycrystals', and one in ten was off by a factor of 2."}, "notes": ["Te and Se are ordered here on sites with like surroundings, over which a real sample may mix them at random. The conductivity is the ordered model's. Scattering by disorder is left out, so the disordered alloy's may be several times lower, above all where it mixes unlike masses.", "The conductivity is a mean over directions, for the perfect lattice as it is at 0 K, whether or not that survives to this temperature.", "The force constants were fitted to the forces in 296 randomly displaced supercells, with Born charges found by perturbation theory with r²SCAN.", "The strongest bonds set the cubic forces' share, which says little of a loosely held atom.", "The carriers' medians are weighted by the heat that each mode carries, and that of the free path needn't be the product of the other two. These medians follow whichever modes still carry the heat, so more scattering can raise them.", "Branches are counted from the lowest at each wavevector.", "The phonons' mesh has 1,573 wavevectors, and a listed mode's share of the heat is that of all its equivalent wavevectors together. The modes nearest Γ also stand for the longer waves that the mesh misses, so their shares, and those of the lowest frequencies, depend on the mesh.", "Tunnelling between branches is in the conductivity, and is left out of the shares of the heat and of the medians.", "An element's sites are numbered in the order in which the structure lists them.", "Wavevectors q are in the reciprocal axes of the conventional cell.", "The values leave out spin–orbit coupling.", "The remaining notes are on the crystal's structure and ground state.", "The gap in r²SCAN+rVV10 is typically 20 to 30% too narrow, by our tests."], "structure": {"cell": {"a": 5.813, "b": 5.918, "c": 6.777, "alpha": 114.17, "beta": 114.57, "gamma": 91.13}, "sites": [["Mg", "1a", 0, 0, 0], ["Al", "1a", 0.2155, 0.739, 0.4786], ["Al", "1a", 0.4734, 0.5148, 0.9916], ["Te", "1a", 0.5923, 0.1392, 0.7078], ["Se", "1a", 0.1052, 0.6082, 0.7261], ["Se", "1a", 0.372, 0.4054, 0.2553], ["Se", "1a", 0.8476, 0.8663, 0.2523]], "relaxed_in": "r²SCAN+rVV10", "starting_structure": "a calculated one from the Open Quantum Materials Database"}, "values": {"conductivity_W_per_m_K": 3.4, "conductivity_by_axis_W_per_m_K": {"a": 3.0, "b": 3.1, "c": 4.0}, "principal_conductivities_W_per_m_K": [3.0, 3.1, 4.2], "isotopically_pure_conductivity_W_per_m_K": 3.5, "conductivity_in_100_nm_grains_W_per_m_K": 2.3, "conductivity_by_axis_within_one_100_nm_grain_W_per_m_K": {"a": 2.0, "b": 2.1, "c": 2.6}, "frequency_below_which_heat_is_carried_in_100_nm_grains_cm-1": {"50%": 47, "90%": 105}, "percent_of_heat_by_the_lowest_three_branches_in_100_nm_grains": 74, "lattice_thermal_diffusivity_mm2_per_s": 2.3, "isochoric_heat_capacity_MJ_per_m3_K": 1.5, "heat_carriers": {"median_free_path_nm": 42, "median_speed_km_per_s": 2.2, "median_lifetime_ps": 17, "percent_of_heat_capacity_that_carries_half_the_heat": 1.2}, "frequency_below_which_heat_is_carried_cm-1": {"50%": 40, "90%": 97}, "percent_of_heat_by_frequency_cm-1": {"0 to 20": 19, "20 to 40": 32, "40 to 60": 26, "60 to 80": 8, "80 to 100": 6, "100 to 120": 5, "over 120": 4}, "percent_of_heat_by_branch": {"1": 32, "2": 29, "3": 21, "4": 2, "5": 2, "6": 3, "7 to 21": 11}, "modes_that_carry_the_most_heat": [{"branch": 1, "at": "q = (1/13, 0, 0)", "equivalent_wavevectors": 2, "frequency_cm-1": 9, "speed_km_per_s": 3.1, "lifetime_ps": 160, "percent_of_heat": 2.2}, {"branch": 1, "at": "q = (0, 1/11, 0)", "equivalent_wavevectors": 2, "frequency_cm-1": 12, "speed_km_per_s": 2.9, "lifetime_ps": 110, "percent_of_heat": 1.5}, {"branch": 3, "at": "q = (1/13, 0, 0)", "equivalent_wavevectors": 2, "frequency_cm-1": 20, "speed_km_per_s": 4.0, "lifetime_ps": 57, "percent_of_heat": 1.3}, {"branch": 2, "at": "q = (0, 1/11, −1/11)", "equivalent_wavevectors": 2, "frequency_cm-1": 15, "speed_km_per_s": 2.7, "lifetime_ps": 100, "percent_of_heat": 1.1}, {"branch": 3, "at": "q = (0, 1/11, 0)", "equivalent_wavevectors": 2, "frequency_cm-1": 23, "speed_km_per_s": 3.9, "lifetime_ps": 46, "percent_of_heat": 1.1}, {"branch": 2, "at": "q = (1/13, 0, 0)", "equivalent_wavevectors": 2, "frequency_cm-1": 13, "speed_km_per_s": 2.8, "lifetime_ps": 90, "percent_of_heat": 1.0}, {"branch": 1, "at": "q = (0, 0, 1/11)", "equivalent_wavevectors": 2, "frequency_cm-1": 15, "speed_km_per_s": 2.8, "lifetime_ps": 86, "percent_of_heat": 1.0}, {"branch": 3, "at": "q = (1/13, 0, −1/11)", "equivalent_wavevectors": 2, "frequency_cm-1": 24, "speed_km_per_s": 4.3, "lifetime_ps": 35, "percent_of_heat": 1.0}], "heat_capacity_weighted_anharmonic_linewidth_percent_of_frequency": 1.9, "cubic_forces_at_classical_thermal_displacements_percent_of_harmonic": 26, "four_phonon_percent_of_heat_carrying_phonons_scattering": 14, "tunnelling_percent_of_conductivity": 3}, "ground_state": {"method": "r²SCAN+rVV10", "program": "dft", "energy_above_hull_meV_per_atom": 11, "magnetic_order": "none"}, "notes_on_the_results": {"notes": ["The direction of the lowest principal value lies 17° from the normal to b and c.", "The conductivity would be 18% higher without four-phonon scattering, and 1% lower in the relaxation-time approximation.", "Our own correction for the longest sound waves, which phono3py's mesh samples poorly, gives 10% of the conductivity.", "The grains' walls are taken to scatter every phonon. The conductivity in grains includes 0.09 W/(m K) of tunnelling, which was calculated again with the walls' scattering added to the modes' widths. The values by axis within one grain include tunnelling.", "By the fitted force constants, the lowest optical mode at Γ is 73 cm⁻¹, with 49% of its kinetic energy on Se (23% on Se1 and 15% on Se3) and 38% on Te; and the lowest mode of the waves that double the cell, at q = (0, 1/2, 1/2), is 39 cm⁻¹, with 44% of its kinetic energy on Se (20% on Se2 and 20% on Se3), 40% on Te and 11% on Al. Under 40 cm⁻¹ the fit can be off by tens of cm⁻¹, and can hide a weak instability. A mode can be low because its atoms are heavy, so these shares needn't show which atom is held most loosely.", "A separate calculation of its harmonic spectrum, by frozen waves, found no imaginary mode at its own wavevectors."]}, "run_times": {"this_property": ["Drawing of randomly displaced supercells: 1 s on 4 vCPUs (AMD EPYC).", "r²SCAN+rVV10 single point, 194 runs: from 5 s (28 atoms, 9 k-points) to 19 s (35 atoms, 9 k-points) on 16 vCPUs, summing to 30 min.", "r²SCAN+rVV10 single point, 106 runs: from 11 s (21 atoms, 9 k-points) to 22 s (21 atoms, 12 k-points) on 4 vCPUs (AMD EPYC), summing to 28 min.", "r²SCAN DFPT permittivity and Born charges with their ground state (7 atoms, 100 k-points, further k-points of its own for the field's response): 27 s on 16 vCPUs (AMD EPYC).", "phono3py and FourPhonon, phonon Boltzmann transport with three-phonon scattering and randomly sampled four-phonon processes, after a fit of force constants to given forces (7 atoms, 1,573 three-phonon q-points): 10 min on 16 vCPUs (AMD EPYC).", "Together these used 13 vCPU-hours."]}}